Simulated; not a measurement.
{"series": "Zn on Sc's site in different crystals", "what_changes": "the host, in order of its band gap", "about": "These values are gathered from the members' own records, and the series may have further members that aren't given here. A pair of members is compared in the methods that have both. The methods disagree on it if two put it in opposite orders, each by more than any stated margin, and it's otherwise too close to tell if one is within that margin. Signs are counted likewise. A percentage is null where the mean size is within the margin. Agreement between methods doesn't show that they're right.", "quantities": [{"quantity": "the acceptor level, at which it turns negative, in eV above the valence-band top", "methods_and_checks": ["Each member is one guest atom in a supercell at one k-point, corrected for the cell's size, and usually by a larger cell in r²SCAN, which in narrow gaps has four. With VASP its structures were searched for in PBEsol and relaxed in r²SCAN, with rVV10 where that is named. The hybrids HSE06 and DD-RSH-CAM, in our DFT code, start mainly from those and from each other's, and r²SCAN's levels are set against HSE06's band edges, so the three aren't independent. Spin–orbit coupling is left out. Where an element has several sites, members may be on different ones. A value that isn't settled is left out, and the members' own records have further doubts. On 104 measured levels r²SCAN was 14% of the gap off on average, which passed our mark. It missed on 3d metals on a site and in Ge. On 105 measured levels HSE06 was 13% of the gap off on average, which passed our mark. It missed on 3d metals on a site, on interstitials and in Ge. On 98 measured levels DD-RSH-CAM was 16% of the gap off on average, which passed our mark. It missed on 3d metals on a site, on interstitials, in Ge, on single acceptors, on interstitial hydrogen and on 3d metals. The tests of the method as it's run here weren't blind: the calculation, and our rules for which values count, were refined after results on those cases had been seen, though nothing was fitted to them. In earlier blind tests against measurement, all three passed our mark on hydrogen and missed it on single donors, and r²SCAN passed it on 3d metals and missed it on single acceptors. A level in the gap is never negative, so the tally of signs says nothing here."], "members": [{"member": "Sc2O3 (Ia-3)", "note": "It is (+1/−1) in HSE06 and DD-RSH-CAM. It rests on a trapped carrier's orbital in r²SCAN.", "r²SCAN": 1.23, "HSE06": 0.97, "DD-RSH-CAM": 1.82}, {"member": "ScAl7N8 (Cm)", "note": "It rests on a trapped carrier's orbital in r²SCAN.", "r²SCAN": 1.45, "HSE06": 1.1, "DD-RSH-CAM": 1.66}], "agreement": {"margin": 0.05, "all methods": {"on_each_member's_sign": {"agree": 2, "disagree": 0}, "on_each_pair's_order": {"agree": 0, "disagree": 1}}, "HSE06 against r²SCAN": {"on_each_member's_sign": {"agree": 2, "disagree": 0}, "on_each_pair's_order": {"agree": 1, "disagree": 0}, "mean_difference": -0.305, "mean_absolute_difference_as_percent_of_the_mean_size": 22.8, "mean_absolute_difference_in_changes_between_members_as_percent_of_their_mean_size": 40.9}, "DD-RSH-CAM against r²SCAN": {"on_each_member's_sign": {"agree": 2, "disagree": 0}, "on_each_pair's_order": {"agree": 0, "disagree": 1}, "mean_difference": 0.4, "mean_absolute_difference_as_percent_of_the_mean_size": 29.9, "mean_absolute_difference_in_changes_between_members_as_percent_of_their_mean_size": 172.7}}}, {"quantity": "formation energy from the elements at 0 K, with the Fermi level in mid-gap, in eV", "methods_and_checks": ["The guest comes from its element at 0 K, and any atom that it replaces returns to its own, so no compound limits their chemical potentials. The Fermi level is in the middle of HSE06's gap, and each method has its own lowest charge there. The elements have r²SCAN's structures and magnetic orders in each method, but for weak moments and moves worth under 0.05 eV, and any change that r²SCAN found in a larger supercell is added in each. Unless it's noted otherwise, the r²SCAN and rev-vdW-DF2 values are VASP's, shifted by our DFT code's difference from it on single points in r²SCAN. The HSE06 value comes from the same code and supercells as its levels, with no dispersion forces. The rev-vdW-DF2 value comes from single points in VASP on r²SCAN's structures and spins, at each charge within 0.5 eV of the lowest in r²SCAN. HSE06's and rev-vdW-DF2's formation energies haven't been checked against measurements."], "members": [{"member": "Sc2O3 (Ia-3)", "note": "HSE06's value rests on elemental Sc, and a hybrid is poorly suited to a metal with partly filled d bands.", "r²SCAN": 6.15, "HSE06": 6.27, "rev-vdW-DF2": 5.93}, {"member": "ScAl7N8 (Cm)", "note": "HSE06's value rests on elemental Sc, and a hybrid is poorly suited to a metal with partly filled d bands.", "r²SCAN": 3.33, "HSE06": 3.38, "rev-vdW-DF2": 3.2}], "agreement": {"margin": 0.1, "all methods": {"on_each_member's_sign": {"agree": 2, "disagree": 0}, "on_each_pair's_order": {"agree": 1, "disagree": 0}}, "HSE06 against r²SCAN": {"on_each_member's_sign": {"agree": 2, "disagree": 0}, "on_each_pair's_order": {"agree": 1, "disagree": 0}, "mean_difference": 0.085, "mean_absolute_difference_as_percent_of_the_mean_size": 1.8, "mean_absolute_difference_in_changes_between_members_as_percent_of_their_mean_size": 2.5}, "rev-vdW-DF2 against r²SCAN": {"on_each_member's_sign": {"agree": 2, "disagree": 0}, "on_each_pair's_order": {"agree": 1, "disagree": 0}, "mean_difference": -0.175, "mean_absolute_difference_as_percent_of_the_mean_size": 3.7, "mean_absolute_difference_in_changes_between_members_as_percent_of_their_mean_size": 3.2}}}]}